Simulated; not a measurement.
{"formula": "CaIn2Se4", "space_group": "I422", "property": "band gap", "method": {"name": "HSE06, without phonons or spin–orbit coupling, but for the values that name the coupling", "program": "dft", "known_error": "In our tests on 150 semiconductors to which it gave 1 to 4 eV, HSE06 missed the measured gap by 0.3 eV on average, and was up to about 1 eV too narrow in ionic ones."}, "notes": ["HSE06's band edges were sought on its k-mesh, at points where the ground state's bands lie at or near their edges, and where its own levels pointed to a narrower gap. So a place that symmetry doesn't fix is usually taken from those bands, and is only rough.", "Coordinates of k are in the reciprocal axes of the conventional cell."], "values": {"band_gap_eV": 2.4, "gap_type": "indirect", "valence_top_at": "near k = (0.2, 0.2, 0)", "conduction_bottom_at": "Γ", "least_direct_gap_eV": 2.55, "least_direct_gap_at": "Γ", "band_gap_with_spin_orbit_eV": 2.35}, "structure": {"cell": {"a": 7.582, "c": 6.651}, "sites": [["Ca", "2a", 0, 0, 0], ["In", "4c", 0, 0.5, 0], ["Se", "8j", 0.1866, 0.6866, 0.25]], "relaxed_in": "r²SCAN+rVV10", "starting_structure": "a calculated one from the Alexandria database"}, "ground_state": {"method": "r²SCAN+rVV10", "program": "dft", "energy_above_hull_meV_per_atom": 73, "band_gap_eV": 2.03, "magnetic_order": "none"}, "notes_on_the_results": {"notes": ["At their nearest, the two edges' k-points lie 0.24 Å⁻¹ apart.", "The gap with spin–orbit coupling is HSE06's, less the 0.05 eV that the coupling takes from the gap in r²SCAN on this structure.", "The remaining notes are on the crystal's structure and ground state.", "Another structure of this formula, one built by analogy with a form of CaAl₂Se₄, in space group Cccm, lies 49 meV per atom below the crystal."]}, "run_times": {"this_property": ["HSE06 single point with band energies (7 atoms, 45 k-points, bands at 9 k-points): 45 s on 16 vCPUs (Intel Xeon).", "r²SCAN single point, 2 runs (7 atoms): 9 s (45 k-points) and 19 s (192 k-points) on 4 vCPUs (Intel Xeon).", "r²SCAN single point with band energies, 5 runs (7 atoms, 45 k-points): from 12 s (bands at 7 k-points) to 22 s (bands at 26 k-points) on 4 vCPUs (Intel Xeon), summing to 87 s.", "r²SCAN+SOC single point with band energies (7 atoms, 45 k-points, with a search for the band edges over many further k-points): 13 s on 16 vCPUs (AMD EPYC).", "Together these used 23 vCPU-minutes.", "Of these, the runs added for a study of the band edges with spin–orbit coupling (methods run: r²SCAN, r²SCAN+SOC) used 11 vCPU-minutes.", "A calculation may also rest on runs that weren't added for it."]}}